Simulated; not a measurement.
{"formula": "LiAlSiO4", "space_group": "R3", "property": "Pockels effect", "method": {"name": "r²SCAN perturbation theory for χ⁽²⁾, the Raman tensors, the Born charges and the vibrations at Γ, in a clamped cell at 0 K and at low optical frequency", "program": "The DFT code for the response and the vibrations for the crystal's structure, with our own scripts for combining those by Veithen, Gonze and Ghosez's formula", "known_error": "In our tests on ten bulk crystals with gaps over 1.5 eV in r²SCAN, a main entry was typically 16% from the measured one and 0.6 to 1.3 times it, but three or four times off against films of AlN and GaN, and other entries were rougher."}, "notes": ["r is in Voigt's notation, with x along a and z along c. Symmetry gives the entries that aren't listed, and all change sign in the inverted crystal.", "Each largest value is over all polarisations of the light and directions of the field. The field's sense, which isn't given, is the one that makes r positive, and its parts' signs follow that.", "A field E changes the refractive index n by −n³rE/2.", "The remaining notes are on the crystal's structure and ground state.", "The gap in r²SCAN is typically 20 to 30% too narrow, by our tests."], "values": {"largest_r_pm_per_V": 0.03, "largest_n3r_pm_per_V": 0.13, "largest_n3r_over_the_permittivity_along_the_field_pm_per_V": 0.02, "of_the_largest_r": {"light_polarised": "along c", "field": "along c", "electrons_part_pm_per_V": 0.0, "ions_part_pm_per_V": 0.03, "clamped_permittivity_along_the_field": 5.37, "vibrations_that_give_most": [{"frequency_cm-1": 463, "part_pm_per_V": 0.31, "kinetic_energy": "63% on O and 23% on Li"}, {"frequency_cm-1": 912, "part_pm_per_V": -0.22, "kinetic_energy": "79% on O and 20% on Si"}, {"frequency_cm-1": 491, "part_pm_per_V": -0.18, "kinetic_energy": "59% on O and 26% on Li"}]}, "r_pm_per_V": {"r33": 0.03, "r22": -0.03, "r11": -0.01, "r51": -0.01, "r41": 0.0, "r13": 0.0}, "electrons_parts_pm_per_V": {"r33": 0.0, "r22": -0.02, "r11": 0.0, "r51": 0.0, "r41": 0.0, "r13": 0.0}, "ions_parts_pm_per_V": {"r33": 0.03, "r22": -0.01, "r11": -0.01, "r51": -0.01, "r41": 0.0, "r13": 0.0}, "refractive_indices_for_light_polarised": {"across c": 1.576, "along c": 1.589}}, "structure": {"cell": {"a": 13.473, "c": 8.986}, "sites": [["Li", "9b", 0.0168, 0.2061, 0], ["Li", "9b", 0.1438, 0.6869, 0.164], ["Al", "9b", 0.0177, 0.2147, 0.3317], ["Al", "9b", 0.1362, 0.6783, 0.4983], ["Si", "9b", 0.0111, 0.2091, 0.6662], ["Si", "9b", 0.1365, 0.6829, 0.8327], ["O", "9b", 0.0107, 0.3417, 0.3321], ["O", "9b", 0.0116, 0.6745, 0.8329], ["O", "9b", 0.0673, 0.2009, 0.5085], ["O", "9b", 0.0865, 0.2098, 0.807], ["O", "9b", 0.1036, 0.216, 0.1848], ["O", "9b", 0.1996, 0.7335, 0.6727], ["O", "9b", 0.2138, 0.7623, 0.9708], ["O", "9b", 0.2156, 0.1173, 0.683]], "relaxed_in": "r²SCAN", "starting_structure": "a measured one from the Crystallography Open Database"}, "measured": ["The measured refractive index is 1.586, for visible light polarised along c (quoted by Fleischer et al., U.S. Geological Survey Bulletin 1627, 1984).", "The measured refractive index is 1.572, for visible light polarised in the basal plane (quoted by Fleischer et al., U.S. Geological Survey Bulletin 1627, 1984).", "An index that is measured with visible or near-infrared light lies above its long-wavelength limit, and the more so the nearer the light is to the gap."], "ground_state": {"method": "r²SCAN", "program": "dft", "energy_above_hull_meV_per_atom": 0, "magnetic_order": "none"}, "notes_on_the_results": {"notes": ["The electrons' response keeps r²SCAN's own gap, which is about 6.0 eV on its k-mesh, though a mesh can miss the band edges. The cell is clamped, as above its acoustic resonances, so the part that a piezoelectric strain adds is left out.", "The product n³r is largest for about the same light and field as r.", "The ratio of n³r to the clamped permittivity along the field is largest for about the same light and field as r.", "The largest r is a small remainder of larger parts that nearly cancel, so in proportion it's less sure than usual, and may depend much on the structure.", "The structure was relaxed with older ones."]}, "run_times": {"this_property": ["r²SCAN DFPT Γ-point phonons, permittivity and Born charges with their ground state (42 atoms, 3×3×3 k-mesh, further k-points of its own for the field's response): 5.5 min on 16 vCPUs (Intel Xeon).", "r²SCAN DFPT Raman tensors and χ⁽²⁾ with their ground state (42 atoms, 2×2×2 k-mesh, further k-points of its own for the field's response): 2.7 min on 16 vCPUs (Intel Xeon).", "Together these used 2.2 vCPU-hours."]}}